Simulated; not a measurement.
{"formula": "Ac2MnSnO6", "space_group": "C2/m", "property": "effective masses", "method": {"name": "r²SCAN+U without spin–orbit coupling or phonons, as the bare bands' conductivity masses, averaged over each edge's carriers at 300 K", "program": "The DFT code and BoltzTraP2 26.3.1", "known_error": "We have no test on magnets, whose masses depend strongly on the functional and the U."}, "notes": ["A carrier's mass is the harmonic mean over directions.", "The distance to the next band is the least at one k-point, among the states within 0.1 eV of the edge.", "The masses are averaged over magnetic domains.", "The moments are held in their order, which a real crystal may have lost at 300 K. Another order, even of nearly the same energy, can halve or double a heavy mass.", "These masses can depend strongly on the U, and with the same U two codes differed by a quarter in one of our tests. Real carriers in such a crystal may hop as small polarons, which are left out.", "The remaining notes are on the crystal's structure and ground state.", "In our tests on oxides of divalent Mn or Ni, the gap in r²SCAN with a U was mostly too narrow, by up to 1.8 eV.", "r²SCAN+U can choose the wrong magnetic order, or give one to a crystal that really has none."], "structure": {"cell": {"a": 10.119, "b": 5.797, "c": 5.882, "beta": 125.28}, "sites": [["Mn", "2a", 0, 0, 0], ["Ac", "4i", 0.2497, 0, 0.7391], ["Sn", "2d", 0, 0.5, 0.5], ["O", "4i", 0.2579, 0, 0.169], ["O", "8j", 0.0508, 0.2534, 0.3083]], "relaxed_in": "r²SCAN+U (U = 1.7 eV on Mn)", "starting_structure": "a calculated one from the Alexandria database"}, "values": {"electron_mass_mₑ": 0.39, "electron_masses_by_direction_mₑ": {"along b": 0.35, "at 4° from the normal to the bc plane": 0.39, "at 4° from c": 0.44}, "electron_density_of_states_mass_mₑ": 0.39, "effective_density_of_conduction_states_at_300_K_per_cm3": 6e+18, "distance_to_the_next_conduction_band_of_its_spin_eV": 0.72, "hole_mass_mₑ": 1.3, "hole_masses_by_direction_mₑ": {"at 3° from the normal to the bc plane": 0.92, "at 3° from c": 1.7, "along b": 1.7}, "hole_density_of_states_mass_mₑ": 2.7, "effective_density_of_valence_states_at_300_K_per_cm3": 1.1e+20, "distance_to_the_next_valence_band_of_its_spin_eV": 0.33}, "ground_state": {"method": "r²SCAN+U", "program": "dft", "energy_above_hull_meV_per_atom": 0, "magnetic_order": "antiferromagnetic"}, "notes_on_the_results": {"notes": ["The magnetic cell is twice as large as the crystal's primitive cell. That folds the bands, so the next band can be the same one, brought from another wavevector."]}, "run_times": {"this_property": ["r²SCAN+U single point with band energies, 5 runs (20 atoms, 150 k-points, spin-polarised): from 90 s (bands at 261 k-points) to 3.0 min (bands at 320 k-points) on 16 vCPUs, summing to 10 min.", "BoltzTraP2, band interpolation and Boltzmann transport (20 atoms, 6 bands, 623 irreducible k-points): 7 s on 4 vCPUs (AMD EPYC).", "Together these used 2.8 vCPU-hours."]}}